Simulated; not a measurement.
{"formula": "NiV2O6·4H2O", "space_group": "C2/c", "property": "Bader charges", "method": {"name": "r²SCAN+U (U = 2.4 eV on Ni and 1 eV on V), with Bader's analysis of the density", "program": "our DFT code", "known_error": "In our tests on over 100 crystals, our DFT code's and VASP's mean charges of an element differed by 0.01 e in the median, and by about 0.3 e at most, in perchlorates, where our DFT code's match a calculation with all the electrons."}, "notes": ["Sites are numbered by element in the order of the structure's list, and are given only where an element's atoms differ by 0.05 e or more.", "A Bader charge is not an oxidation state: in a salt it's usually smaller, and in an alloy it also counts how the atoms share the space.", "Our own script averages the atoms' charges, and gives any maximum of the density on a bond between two like atoms of a non-metal or metalloid to those atoms.", "The remaining notes are on the crystal's structure and ground state.", "In our tests on oxides of divalent Mn or Ni, the gap in r²SCAN with a U was mostly too narrow, by up to 1.8 eV.", "r²SCAN+U can choose the wrong magnetic order, or give one to a crystal that really has none."], "caution": "The crystal's structure or ground state is in some doubt; see the notes after the results.", "structure": {"cell": {"a": 13.422, "b": 9.599, "c": 6.849, "beta": 112.04}, "sites": [["Ni", "4c", 0.25, 0.25, 0], ["V", "8f", 0.1046, 0.0315, 0.1941], ["O", "8f", 0.059, 0.0477, 0.4257], ["O", "8f", 0.1153, 0.3337, 0.7884], ["O", "8f", 0.1269, 0.3954, 0.4157], ["O", "8f", 0.1563, 0.1833, 0.1704], ["O", "8f", 0.2083, 0.0714, 0.8234], ["H", "8f", 0.1018, 0.4296, 0.8197], ["H", "8f", 0.1131, 0.3376, 0.6433], ["H", "8f", 0.1345, 0.326, 0.3177], ["H", "8f", 0.199, 0.43, 0.4939]], "relaxed_in": "r²SCAN+U (U = 2.4 eV on Ni and 1 eV on V)", "starting_structure": "a calculated one from the Materials Project"}, "values": {"mean_charges_e": {"Ni": 1.44, "V": 2.31, "O": -1.11, "H": 0.63}, "charges_of_unlike_sites_e": {"O1": -1.14, "O2": -1.23, "O3": -1.22, "O4": -0.96, "O5": -0.98}, "mean_basin_volumes_Å3": {"Ni": 8.9, "V": 7.2, "O": 16.2, "H": 1.9}}, "ground_state": {"method": "r²SCAN+U", "program": "our DFT code", "energy_above_hull_meV_per_atom": 15, "magnetic_order": "antiferromagnetic", "kind_of_order_is_decided_in_this_method": false}, "notes_on_the_results": {"notes": ["The basins leave out 2% of the cell, where the density is under 0.001 electrons per bohr³.", "The remaining notes are on the crystal's structure and ground state.", "The magnetic order is undecided, since the lowest states are too close to rank with confidence.", "The gap depends on the order: in r²SCAN+U and on the same k-points, another state, with a net moment of 2.0 μB per formula unit, has a gap that is 0.10 eV narrower."]}, "run_times": {"this_property": ["Our DFT code, r²SCAN+U single point with Bader charges (42 atoms, 120 k-points, spin-polarised): 92 s on 16 vCPUs (AMD EPYC)."]}}